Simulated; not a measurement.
{"formula": "Ru5Ir3", "space_group": "Cmmm", "property": "plasma frequency and Fermi velocity", "method": {"name": "r²SCAN", "program": "The DFT code and BoltzTraP2 26.3.1", "known_error": "In our tests on 28 metals, its plasma frequencies missed the measured ones by 13% in the median and were mostly too high, most of all in the magnets Fe and FeSn, at 1.7 and 2.6 times the measured."}, "notes": ["BoltzTraP2 interpolated the bands from 5526 irreducible k-points. The sums over the Fermi surface are at 300 K, without spin–orbit coupling. The plasma frequency is Drude's, unscreened. All electrons are taken to have one mean free path λ, which isn't calculated. Correlations that make electrons heavier are left out."], "values": {"plasma_frequency_eV": 9.19, "rms_fermi_velocity_1e5_m_per_s": 7.07, "resistivity_times_mean_free_path_1e-16_ohm_m2": 4.44, "lowest_plasma_frequency_eV": 9.04, "highest_plasma_frequency_eV": 9.27, "resistivity_times_mean_free_path_along_best_axis_1e-16_ohm_m2": 4.38, "resistivity_times_mean_free_path_along_worst_axis_1e-16_ohm_m2": 4.51}, "structure": {"cell": {"a": 7.606, "b": 7.619, "c": 3.802}, "sites": [["Ru", "2a", 0, 0, 0], ["Ru", "4e", 0.25, 0.25, 0], ["Ru", "4j", 0, 0.2484, 0.5], ["Ir", "2b", 0.5, 0, 0], ["Ir", "4h", 0.2489, 0, 0.5]], "relaxed_in": "r²SCAN", "starting_structure": "a calculated one from the Alexandria database"}, "ground_state": {"method": "r²SCAN", "program": "dft", "energy_above_hull_meV_per_atom": 51, "magnetic_order": "none"}, "notes_on_the_results": {"notes": ["The plasma frequency is 9.27 eV along b, 9.25 along a and 9.04 along c, with a root mean square of 9.19. On their own k-mesh, these sums have 0.89 states per eV and atom at the Fermi level.", "The resistivity times λ is 4.38 × 10⁻¹⁶ Ω m² along a, 4.43 along b and 4.51 along c, with a harmonic mean of 4.44."]}, "run_times": {"this_property": ["r²SCAN single point with band energies (8 atoms, 384 k-points, bands at 124 k-points): 19 s on 4 vCPUs (Intel Xeon).", "r²SCAN single point with band energies, 13 runs (8 atoms, 384 k-points): from 6 s to 23 s (both of those: bands at 320 k-points) on 16 vCPUs, summing to 3.4 min.", "BoltzTraP2, band interpolation and Boltzmann transport, 4 runs (8 atoms, 13 bands): from 9 s (124 irreducible k-points) to 25 s (1,969 irreducible k-points) on 4 vCPUs (AMD EPYC), summing to 58 s.", "BoltzTraP2, band interpolation and Boltzmann transport (8 atoms, 13 bands, 5,526 irreducible k-points): 1.8 min on 32 vCPUs (Intel Xeon).", "Together these used 1.9 vCPU-hours."]}}